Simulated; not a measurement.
{"formula": "BaPaTaO6", "space_group": "P-31c", "property": "refractive index and optical absorption", "method": {"name": "r²SCAN by independent particles, moved to HSE06's gap, without excitons, local fields, phonons or spin–orbit coupling", "program": "dft", "known_error": "In our tests on 54 crystals with direct gaps over 1.2 eV, it missed the refractive index measured below the gap by 3% on average, while Abbe numbers were about a quarter too high, and absorption near the edge was often only half the measured."}, "notes": ["If p, d or f levels of Pa form a band edge, spin–orbit coupling mixes them, which can brighten a weak or forbidden transition, though not one that parity forbids. r²SCAN misplaces the f levels of Pa, so the transitions from or to them are unreliable.", "The onsets share the error of HSE06's gap. In our three tests on gaps that end in an empty f level, HSE06 without spin–orbit coupling lay 0 to 1.1 eV above the measured optical gap.", "The remaining notes are on the crystal's structure and ground state.", "Few compounds of Pa have been made, so a missing competing phase is likelier than usual.", "Where empty 5f levels set the gap, that in r²SCAN can be far narrower than a hybrid functional's, and we haven't tested it against measurement.", "With spin–orbit coupling a gap in r²SCAN is usually too narrow, so it needn't be nearer the real one than the gap without."], "caution": "Some of these results are doubtful; see the notes after them.", "structure": {"cell": {"a": 5.678, "c": 11.064}, "sites": [["Ba", "2b", 0, 0, 0], ["Pa", "2c", "1/3", "2/3", 0.25], ["Ta", "2d", "2/3", "1/3", 0.25], ["O", "12i", 0.0232, 0.3944, 0.6503]], "relaxed_in": "r²SCAN", "starting_structure": "a calculated one from the Alexandria database"}, "values": {"refractive_index_at_long_wavelengths": 1.9, "electronic_permittivity": 3.6, "refractive_index_at_589_nm": 1.93, "refractive_index_at_589_nm_by_polarisation": {"across c": 1.98, "along c": 1.83}, "birefringence_at_long_wavelengths": 0.132, "birefringence_at_589_nm": 0.143, "abbe_number": 39, "onset_of_direct_absorption_at_1_per_μm_eV": 5.55, "onset_above_band_gap_eV": 0.23, "onset_of_direct_absorption_at_10_per_μm_eV": 5.96, "direct_absorption_at_589_nm_per_μm": 0, "efficiency_of_an_ideal_solar_cell_0.5_μm_thick_by_direct_absorption_percent": 0.0}, "ground_state": {"method": "r²SCAN", "program": "dft", "energy_above_hull_meV_per_atom": 56, "magnetic_order": "none"}, "notes_on_the_results": {"notes": ["Every transition is moved up by 1.52 eV, which makes the least direct gap 5.40 eV, as in HSE06. The band gap in HSE06 is 5.32 eV, and without phonons nothing is absorbed between the two.", "The transition across r²SCAN's least direct gap, at Γ, is forbidden or nearly so: its Kane energy 2|p|²/m is under 0.01 eV. The first transition at that point whose mean Kane energy is 1 eV or more lies 1.25 eV higher.", "The polarisations' onsets lie close together: their spread, from where one reaches 1 per μm to where all do, is 0.05 eV.", "Up to 12 eV, the mean ε₂, smoothed by 0.1 eV, has 5 peaks, of which the lowest in energy and the most prominent are 4.3 at 6.7 eV, 5.0 at 7.7 eV, 3.7 at 10.3 eV and 4.0 at 11.3 eV.", "Spin–orbit coupling, which is left out, narrows the least direct gap by 0.34 eV, and may move the onsets by as much."]}, "run_times": {"this_property": ["HSE06 single point with band energies (18 atoms, 32 k-points, bands at 1 k-point): 56 s on 16 vCPUs (Intel Xeon).", "r²SCAN single point with independent-particle optics (18 atoms, 75 k-points, 179 bands, k·p interpolation between the k-points): 2.3 min on 4 vCPUs (Intel Xeon).", "r²SCAN single point with independent-particle optics (18 atoms, 75 k-points, 1 k-point for the optics, 79 empty bands): 30 s on 4 vCPUs (Intel Xeon).", "Together these used 26 vCPU-minutes."]}}